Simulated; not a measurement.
{"formula": "CaAl2Se2S2", "space_group": "Cccm", "property": "refractive index and optical absorption", "method": {"name": "r²SCAN by independent particles, moved to HSE06's gap, without excitons, local fields, phonons or spin–orbit coupling", "program": "dft", "known_error": "In our tests on 54 crystals with direct gaps over 1.2 eV, it missed the refractive index measured below the gap by 3% on average, while Abbe numbers were about a quarter too high, and absorption near the edge was often only half the measured."}, "notes": ["The remaining notes are on the crystal's structure and ground state.", "The gap in r²SCAN is typically 20 to 30% too narrow, by our tests."], "structure": {"cell": {"a": 6.097, "b": 10.327, "c": 10.559}, "sites": [["Ca", "4a", 0, 0, 0.25], ["Al", "8l", 0.0075, 0.2639, 0], ["Se", "8k", 0.25, 0.25, 0.3289], ["S", "8l", 0.227, 0.0849, 0]], "relaxed_in": "r²SCAN", "starting_structure": "a calculated one, made by putting other elements into a structure from the Materials Project or the Crystallography Open Database and relaxing it with the learned potential PET-OMat"}, "values": {"refractive_index_at_long_wavelengths": 2.23, "electronic_permittivity": 4.96, "refractive_index_at_589_nm": 2.31, "refractive_index_at_589_nm_by_polarisation": {"along a": 2.37, "along b": 2.24, "along c": 2.31}, "birefringence_at_long_wavelengths": 0.118, "birefringence_at_589_nm": 0.134, "abbe_number": 21, "onset_of_direct_absorption_at_1_per_μm_eV": 4.69, "onset_above_band_gap_eV": 0.38, "onset_of_direct_absorption_at_10_per_μm_eV": 5.1, "direct_absorption_at_589_nm_per_μm": 0, "efficiency_of_an_ideal_solar_cell_0.5_μm_thick_by_direct_absorption_percent": 0.0}, "ground_state": {"method": "r²SCAN", "program": "dft", "energy_above_hull_meV_per_atom": 15, "magnetic_order": "none"}, "notes_on_the_results": {"notes": ["Every transition is moved up by 0.55 eV, which makes the least direct gap 4.44 eV, as in HSE06. The band gap in HSE06 is 4.31 eV, and without phonons nothing is absorbed between the two.", "The transition across r²SCAN's least direct gap, at Γ, is forbidden or nearly so: its Kane energy 2|p|²/m is under 0.01 eV. The first transition at that point whose mean Kane energy is 1 eV or more lies 0.19 eV higher.", "Some polarisation reaches 1 per μm at 4.63 eV, and at 4.90 eV all of them do, a spread of 0.27 eV. By axis, it is first reached at 4.90 eV along a, 4.85 eV along b and 4.63 eV along c.", "Up to 11 eV, the mean ε₂, smoothed, has a peak of 13 at 6.1 eV.", "The onsets share the error of HSE06's gap. In our tests on crystals other than halides to which it gave 4 to 6 eV, HSE06 missed 14 measured band gaps by 0.4 eV on average, nearly always too narrow, and 28 edges of absorption by as much, either way."]}, "run_times": {"this_property": ["HSE06 single point with band energies (14 atoms, 18 k-points, bands at 9 k-points): 18 s on 16 vCPUs (AMD EPYC).", "r²SCAN single point with independent-particle optics, 2 runs (14 atoms, 48 k-points): 15 s (1 k-point for the optics, 42 empty bands) and 4.5 min (72 empty bands) on 4 vCPUs (AMD EPYC).", "Together these used 24 vCPU-minutes."]}}